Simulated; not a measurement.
{"formula": "Pt3P2", "space_group": "C2/c", "property": "relaxed structure and formation energy", "method": {"name": "r²SCAN", "program": "our DFT code", "known_error": "On compounds other than oxides and halides in our tests, it missed measured formation enthalpies by 0.06 eV per atom and volumes by 1.6% on average. Its competing phases and elements may have used any of our builds. Put on one zero, their energies agreed within 0.13 meV per atom in nine of ten, but about one magnetic run in fifty ended in another state."}, "notes": ["The values with spin–orbit coupling rest on a further run, with no atom moved. All the others leave it out. In our tests on six compounds, our DFT code and VASP differed by 0.01 eV per atom on average in the coupling's effect on the formation energy.", "The hull is built from a list of measured and predicted phases of these elements, in the same method. Most of those were relaxed by a learned potential and then loosely by DFT, which in a few left the potential's cell as it was.", "In our tests the cohesive energies of 22 transition metals missed by 0.4 eV per atom on average, and a compound carries its elements' errors in proportion.", "The states at the Fermi level are averaged over about 0.1 eV.", "A label such as Pt1 counts that element's sites, in the structure's order.", "The formation energy is relative to fcc Pt and black P (measured enthalpies usually start from red P or else from white P, which lies higher)."], "values": {"formation_energy_eV_per_atom": -0.454, "energy_above_hull_meV_per_atom": 96, "cohesive_energy_eV_per_atom": 5.22, "band_gap_eV": 0.0, "states_at_fermi_level_per_eV_per_atom": 0.25, "unenhanced_sommerfeld_coefficient_mJ_per_K2_per_mol_of_atoms": 0.59, "density_g_per_cm3": 13.74, "volume_Å3_per_atom": 15.65, "magnetic_order": "none", "formation_energy_with_spin_orbit_eV_per_atom": -0.423, "band_gap_with_spin_orbit_eV": 0.0, "states_at_fermi_level_with_spin_orbit_per_eV_per_atom": 0.26, "dimensions_of_bonding": 3, "is_polar": false, "nearest_neighbours_Å": {"Pt–P": 2.3}, "neighbours": {"Pt1": "4 P (2 at 2.42 and 2 at 2.46 Å) and 4 Pt (2 at 2.67 and 2 at 2.86 Å)", "Pt2": "3 P (1 at 2.30, 1 at 2.37 and 1 at 2.44 Å) and 4 Pt (1 at 2.81, 2 at 2.84 and 1 at 2.86 Å) [1 more P at 3.04 Å]", "P": "5 Pt at 2.30 to 2.46 Å"}, "lowest_mixture_of_other_formulas": [{"formula": "Pt5P2", "space_group": "C2/c", "share_of_atoms": 0.7, "formation_energy_eV_per_atom": -0.445, "structure_is_from": "the Materials Project"}, {"formula": "PtP2", "space_group": "Pa-3", "share_of_atoms": 0.3, "formation_energy_eV_per_atom": -0.794, "structure_is_from": "the Materials Project"}], "energy_above_that_mixture_meV_per_atom": 96}, "structure": {"cell": {"a": 11.488, "b": 5.901, "c": 5.203, "beta": 117.44}, "sites": [["Pt", "4e", 0, 0.0498, 0.25], ["Pt", "8f", 0.1245, 0.4038, 0.6639], ["P", "8f", 0.1537, 0.217, 0.1078]], "relaxed_in": "r²SCAN", "before_relaxation": {"source": "a calculated one from the Alexandria database", "space_group": "C2/c", "cell": {"a": 11.441, "b": 5.947, "c": 5.241, "beta": 116.82}, "sites": [["Pt", "4e", 0, 0.0429, 0.25], ["Pt", "8f", 0.123, 0.3981, 0.6636], ["P", "8f", 0.1539, 0.2215, 0.1131]]}}, "notes_on_the_results": {"notes": ["DFT reaches this structure both by itself and after a learned potential has taken the relaxation's first steps. No distortion of lower symmetry was looked for, except any that an order of spins or orbitals brings, so the crystal may be unstable against one.", "Through its 4 P, Pt1 shares edges with 2 Pt, and corners with 12 Pt (Pt–P–Pt 80 to 132°). Through its 3 P, Pt2 shares an edge with 1 Pt, and corners with 10 Pt (Pt–P–Pt 74 to 132°).", "Another structure of this formula, one built by analogy with a form of Pt₃Sb₂, in space group Ibam, lies 27 meV per atom above the crystal.", "No lower state came from starting with parallel spins.", "Its electrons could fill whole bands, but these overlap the next by at least 0.79 eV."]}, "run_times": {"relaxation_and_ground_state": ["The learned potential PET-MAD, first guess at the structure, which DFT may not use (10 atoms): 11 s on 4 vCPUs (AMD EPYC).", "Our DFT code, r²SCAN single point, 3 runs (10 atoms): from 11 s (60 k-points, spin-polarised) to 14 s (216 k-points, light settings) on 4 vCPUs (Intel Xeon), summing to 36 s.", "Our DFT code, r²SCAN single point, 3 runs (10 atoms): from 10 s to 17 s (both of those: 216 k-points, spin-polarised, light settings) on 16 vCPUs (Intel Xeon), summing to 43 s.", "Our DFT code, r²SCAN relaxation, 3 runs (10 atoms): from 12 s (245 k-points, 9 steps) to 24 s (600 k-points, 5 steps) on 16 vCPUs (Intel Xeon), summing to 50 s.", "Our DFT code, r²SCAN single point with band energies (10 atoms, 300 k-points, bands at 430 k-points): 17 s on 16 vCPUs (Intel Xeon).", "Our DFT code, r²SCAN single point with density of states (10 atoms, 135 k-points, 1,080-point k-mesh for the density of states): 13 s on 16 vCPUs (Intel Xeon).", "Our DFT code, r²SCAN+SOC single point with density of states (10 atoms, 135 k-points, 1,080-point k-mesh for the density of states): 21 s on 16 vCPUs (AMD EPYC).", "Together these used 42 vCPU-minutes."]}}